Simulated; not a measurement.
{"formula": "HgCd2O3", "space_group": "R-3m", "property": "relaxed structure and formation energy", "method": {"name": "r²SCAN", "program": "dft", "known_error": "On oxides and halides in our tests, it missed measured formation enthalpies by 0.07 eV per atom and volumes by 1% on average."}, "notes": ["A learned potential took the relaxation's first steps, and DFT finished it. No distortion of lower symmetry was looked for, except any that an order of spins or orbitals brings, so the crystal may be unstable against one.", "The values with spin–orbit coupling rest on a further run, with no atom moved. All the others leave it out.", "The hull is built from a list of measured and predicted phases of these elements, in the same method. Most of those were relaxed by a learned potential and then loosely by DFT, which in a few left the potential's cell as it was.", "A label such as O1 counts that element's sites, in the structure's order.", "The formation energy is relative to solid Hg, hcp Cd and O₂ molecules.", "Our list of phases has no other structure of this formula, so none was compared.", "The gap of an oxide of Zn, Cd, In or tetravalent Sn in r²SCAN is often half the real one."], "caution": "Some of these results are doubtful; see the notes after them.", "values": {"formation_energy_eV_per_atom": -0.981, "energy_above_hull_meV_per_atom": 7, "cohesive_energy_eV_per_atom": 2.84, "band_gap_eV": 0.43, "gap_is_direct": false, "least_direct_gap_eV": 0.63, "density_g_per_cm3": 8.68, "volume_Å3_per_atom": 15.1, "magnetic_order": "none", "formation_energy_with_spin_orbit_eV_per_atom": -0.987, "band_gap_with_spin_orbit_eV": 0.46, "least_direct_gap_with_spin_orbit_eV": 0.66, "dimensions_of_bonding": 3, "is_polar": false, "nearest_neighbours_Å": {"Hg–O": 1.98, "Cd–O": 2.3}, "neighbours": {"Hg": "2 O at 1.98 Å (180° apart)", "Cd": "6 O (3 at 2.30 and 3 at 2.38 Å) [CdO₆ octahedron, angles 86 to 96°]", "O1": "6 Cd at 2.38 Å", "O2": "1 Hg at 1.98 Å and 3 Cd at 2.30 Å"}, "shortest_distances_of_other_pairs_Å": {"Cd–Cd": 3.3, "Hg–Hg": 3.42, "Hg–Cd": 3.72}, "lowest_mixture_of_other_formulas": [{"formula": "HgCdO2", "space_group": "C2/m", "share_of_atoms": 0.667, "formation_energy_eV_per_atom": -0.853, "structure_is_from": "the Materials Project"}, {"formula": "CdO", "space_group": "Fm-3m", "share_of_atoms": 0.333, "formation_energy_eV_per_atom": -1.257, "structure_is_from": "the Materials Project"}], "energy_above_that_mixture_meV_per_atom": 7}, "structure": {"cell": {"a": 3.42, "c": 26.828}, "sites": [["Hg", "3a", 0, 0, 0], ["Cd", "6c", 0, 0, 0.216], ["O", "3b", 0, 0, 0.5], ["O", "6c", 0, 0, 0.0736]], "relaxed_in": "r²SCAN", "before_relaxation": {"source": "a calculated one from the Alexandria database", "space_group": "R-3m", "cell": {"a": 3.493, "c": 27.165}, "sites": [["Hg", "3a", 0, 0, 0], ["Cd", "6c", 0, 0, 0.2161], ["O", "3b", 0, 0, 0.5], ["O", "6c", 0, 0, 0.0742]]}}, "notes_on_the_results": {"notes": ["With a gap as narrow as this crystal's, r²SCAN can put the wrong valley lowest, as it does in Ge.", "In a separate calculation of its elastic constants at 0 K, a strain lowered the structure's energy, so it came out mechanically unstable. These values are for it undistorted.", "The relaxed crystal is itself among the listed phases, one from Alexandria.", "No moments survive from a start with parallel spins.", "The band gap is indirect, from the zone-boundary point k = (0, 0, 1.5) to Γ. The least direct gap lies at Γ. Here k is in the reciprocal axes of the conventional cell."]}, "run_times": {"relaxation_and_ground_state": ["The learned potential PET-MAD, first guess at the structure, which DFT may not use (6 atoms): 8 s on 4 vCPUs (Intel Xeon).", "r²SCAN single point, 3 runs (6 atoms): from 5 s (512 k-points) to 12 s (98 k-points, spin-polarised) on 4 vCPUs, summing to 22 s.", "r²SCAN relaxation (6 atoms, 242 k-points, 4 steps): 8 s on 4 vCPUs (AMD EPYC 9R45).", "r²SCAN single point with band energies, 3 runs (6 atoms, 338 k-points): from 6 s (bands at 24 k-points) to 7 s (bands at 144 k-points) on 4 vCPUs (Intel Xeon), summing to 19 s.", "r²SCAN+SOC single point with band energies (6 atoms, 169 k-points, bands at 8 k-points): 24 s on 4 vCPUs (Intel Xeon).", "Together these used 5.4 vCPU-minutes."]}}